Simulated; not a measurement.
{"formula": "Na2BaCaCl6", "space_group": "R3", "property": "refractive index and optical absorption", "method": {"name": "r²SCAN+rVV10 by independent particles, moved to HSE06's gap, without excitons, local fields, phonons or spin–orbit coupling", "program": "dft", "known_error": "In our tests on 54 crystals with direct gaps over 1.2 eV, it missed the refractive index measured below the gap by 3% on average, while Abbe numbers were about a quarter too high, and absorption near the edge was often only half the measured."}, "notes": ["The onsets rest on HSE06's gap, which is too narrow in such halides, and leave out excitons, which lower a real edge and so take back part of that error. In our tests on five, that gap lay from 1.5 eV under the measured edge of absorption to 0.3 above it.", "The remaining notes are on the crystal's structure and ground state.", "The gap of a halide in r²SCAN+rVV10 is typically 25 to 35% too narrow, by our tests."], "values": {"refractive_index_at_long_wavelengths": 1.64, "electronic_permittivity": 2.68, "refractive_index_at_589_nm": 1.66, "refractive_index_at_589_nm_by_polarisation": {"across c": 1.66, "along c": 1.65}, "birefringence_at_long_wavelengths": 0.011, "birefringence_at_589_nm": 0.012, "abbe_number": 46, "onset_of_direct_absorption_at_1_per_μm_eV": 6.8, "onset_above_band_gap_eV": 0.07, "onset_of_direct_absorption_at_10_per_μm_eV": 7.31, "direct_absorption_at_589_nm_per_μm": 0, "efficiency_of_an_ideal_solar_cell_0.5_μm_thick_by_direct_absorption_percent": 0.0}, "structure": {"cell": {"a": 7.125, "c": 18.88}, "sites": [["Na", "3a", 0, 0, 0], ["Na", "3a", 0, 0, 0.49], ["Ba", "3a", 0, 0, 0.2067], ["Ca", "3a", 0, 0, 0.6916], ["Cl", "9b", 0.0182, 0.352, 0.757], ["Cl", "9b", 0.0228, 0.6145, 0.2602]], "relaxed_in": "r²SCAN+rVV10", "starting_structure": "a calculated one from the Alexandria database"}, "ground_state": {"method": "r²SCAN+rVV10", "program": "dft", "energy_above_hull_meV_per_atom": 57, "magnetic_order": "none"}, "notes_on_the_results": {"notes": ["Every transition is moved up by 0.76 eV, which makes the least direct gap 6.73 eV, as in HSE06. That is also its band gap.", "The transition across r²SCAN+rVV10's least direct gap, at Γ, is allowed: its Kane energy 2|p|²/m is 2.14 eV, as a mean over polarisations (0.00 across c and 6.4 along c). Another strong transition lies only 0.10 eV higher, and isn't counted.", "Some polarisation reaches 1 per μm at 6.74 eV, and at 6.83 eV all of them do, a spread of 0.09 eV. By axis, it is first reached at 6.83 eV across c and 6.74 eV along c.", "Up to 14 eV, the mean ε₂, smoothed by 0.1 eV, has peaks of 4.2 at 8.4 eV and 3.1 at 11.8 eV."]}, "run_times": {"this_property": ["HSE06 single point with band energies (10 atoms, 25 k-points, bands at 3 k-points): 20 s on 16 vCPUs (Intel Xeon).", "r²SCAN+rVV10 single point with independent-particle optics (10 atoms, 4×4×4 k-mesh, 104 bands, k·p interpolation between the k-points): 53 s on 4 vCPUs (Intel Xeon).", "r²SCAN+rVV10 single point with independent-particle optics (10 atoms, 4×4×4 k-mesh, 1 k-point for the optics, 42 empty bands): 50 s on 4 vCPUs (Intel Xeon).", "Together these used 12 vCPU-minutes."]}}